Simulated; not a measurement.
{"formula": "Ge3N4", "space_group": "P31c", "property": "point defect", "of": {"defect": "Sb on Ge's site", "site": ["Ge", "6c", 0.0823, 0.5115, 0]}, "method": {"name": "HSE06 supercell at one k-point, with the atoms held where r²SCAN left them after a search in PBEsol, and corrected for its size", "program": "VASP 6.6.1, with our DFT code for the band gap and the permittivities, and pydefect 0.10.1 for the correction", "known_error": "Twenty donors' levels were 0.13 eV from measured ones on average, but the eight deeper than 0.1 eV were 0.3 off and the worst 1.2."}, "notes": ["Only the nearest neighbours are listed, so longer bonds may be left out.", "The remaining notes are on the crystal's structure and ground state.", "The gap in r²SCAN is typically 20 to 30% too narrow, by our tests."], "caution": "Some of these results are doubtful; see the notes after them.", "values": {"host_band_gap_eV": 3.8, "stable_charges": [1, -1], "transition_levels": [{"charges": "+1/-1", "above_valence_band_eV": 3.18, "below_conduction_band_eV": 0.61}]}, "structure": {"cell": {"a": 8.215, "c": 5.94}, "sites": [["Ge", "6c", 0.0823, 0.5115, 0], ["Ge", "6c", 0.0859, 0.8326, 0.2963], ["N", "2a", 0, 0, 0.2972], ["N", "2b", "1/3", "2/3", 0.9391], ["N", "6c", 0.0032, 0.6835, 0.0428], ["N", "6c", 0.0447, 0.3884, 0.2722]], "relaxed_in": "r²SCAN", "starting_structure": "a calculated one from the Materials Project"}, "ground_state": {"method": "r²SCAN", "program": "our DFT code", "energy_above_hull_meV_per_atom": 0, "magnetic_order": "none"}, "notes_on_the_results": {"notes": ["Charges from +1 to −1 were calculated, in a supercell of 84 atoms whose images lie 10.1 Å apart. There, at one mean-value k-point, away from Γ, VASP relaxed 13 defect structures with PBEsol, and then, with r²SCAN, the best at each charge that the defect held. A relaxation stops, often at its first step in the second functional, once it is predicted to gain under 4 meV more in the first or 8 meV in the second, and that gain is counted. One that runs out of steps may have up to 50 meV left. The size correction (after Kumagai and Oba) uses a static permittivity of 9.1 to 9.2 by axis. Of two sites it is on the one that is lowest at a charge of +1, by 0.31 eV in PBEsol. Its other charges were started only there, and on another site its levels may differ.", "VASP then ran HSE06 on four of the defect's structures and on the perfect cell, with the atoms held. Those are the states that were stable in r²SCAN or might become so, and the hybrid hasn't tested any other charge. The valence-band top is the perfect cell's highest level, moved by r²SCAN's step from its k-point to the true top, and the gap of 3.8 eV is HSE06's by our DFT code.", "As the Fermi level rises through the gap, the defect's charge goes from +1 to −1. (+1/−1) lies 3.18 eV above the valence-band top and 0.61 eV below the conduction-band bottom. It takes more than one electron at once (negative U), and there the charge 0 lies 0.18 eV higher.", "Counting from the valence-band top, the study from r²SCAN's energies, in the same gap, has (+1/0) at 3.08 eV; (0/−1) at 3.10 eV. That study's energy at a charge of 0 isn't plain r²SCAN's, whose self-interaction tends to spread a carrier. The trapped electron's energy is taken from its orbital, as calculated in the same structure without that carrier. Not all of that study's levels are settled.", "At a charge of +1, it has 4 N at 1.95 to 1.98 Å, where Ge had 4 N at 1.84 Å. At a charge of −1, it has 3 N at 2.04 to 2.08 Å, where Ge had 4 N at 1.84 Å (of which 1 N is now 2.51 Å away), and lies 0.3 Å off the site, and one N atom has moved 1.1 Å away from the defect's site.", "With self-interaction taken out, the study in r²SCAN traps an electron 0.72 eV from the conduction-band bottom, at a charge of 0. Methods can differ by half an eV or more on such a carrier, even on one structure.", "HSE06 often makes so wide a gap too narrow, by a few tenths of an eV or, in the widest, by over 2 eV, so levels may lie further from one edge or both than is given, and one just inside the true gap may be missed."]}, "run_times": {"this_property": ["Our DFT code, r²SCAN single point (28 atoms, 36 k-points): 20 s on 4 vCPUs (AMD EPYC).", "Our DFT code, HSE06 single point with band energies (28 atoms, 36 k-points, bands at 1 k-point): 1.8 min on 16 vCPUs (AMD EPYC).", "Our DFT code, r²SCAN single point with band energies (28 atoms, 80 k-points, bands at 4 k-points): 23 s on 4 vCPUs (AMD EPYC).", "Our DFT code, r²SCAN DFPT Γ-point phonons, permittivity and Born charges with their ground state (28 atoms, 80 k-points, further k-points of its own for the field's response): 2.8 min on 16 vCPUs (AMD EPYC).", "pydefect, finite-size charge corrections, 22 runs: 2 to 5 s each on 4 vCPUs, summing to 56 s.", "Its runs, timed or not, include those on the perfect crystal, and the semilocal search for the defect's structures."]}}